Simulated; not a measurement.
{"formula": "BiPaCl2F6", "space_group": "Pmmn", "property": "relaxed structure and formation energy", "method": {"name": "r²SCAN+rVV10", "program": "dft", "known_error": "On compounds of Pa to Cm in our tests, with or without rVV10, it missed over 50 measured formation enthalpies by 0.07 to 0.08 eV per atom and 147 volumes by 2.2% on average. Its competing phases and elements may have used any of our builds. Put on one zero, their energies agreed within 0.13 meV per atom in nine of ten, but about one magnetic run in fifty ended in another state."}, "notes": ["The values with spin–orbit coupling rest on a further run, with no atom moved. All the others leave it out. With Pa to Cm we haven't tested the coupling's effect on the formation energy against measurement, and it can differ much between functionals and between programs.", "The hull is built from a list of measured and predicted phases of these elements, in the same method. Most of those were relaxed by a learned potential and then loosely by DFT, which in a few left the potential's cell as it was.", "In our tests the cohesive energies of Th to Cm missed by up to 1 eV per atom.", "Without spin–orbit coupling, which lowers free atoms of Tl, Pb, Bi and Po, the cohesive energy is too high.", "A label such as F1 counts that element's sites, in the structure's order.", "Our list of phases has no other structure of this formula, so none was compared.", "Few compounds of Pa have been made, so a missing competing phase is likelier than usual.", "Protactinium has no stable isotope, so this crystal is radioactive.", "Where empty 5f levels set the gap, that in r²SCAN+rVV10 can be far narrower than a hybrid functional's, and we haven't tested it against measurement."], "values": {"formation_energy_eV_per_atom": -3.05, "energy_above_hull_meV_per_atom": 61, "cohesive_energy_eV_per_atom": 4.79, "band_gap_eV": 2.49, "gap_is_direct": true, "least_direct_gap_eV": 2.49, "density_g_per_cm3": 5.5, "volume_Å3_per_atom": 18.88, "magnetic_order": "none", "formation_energy_with_spin_orbit_eV_per_atom": -3.019, "band_gap_with_spin_orbit_eV": 2.48, "least_direct_gap_with_spin_orbit_eV": 2.48, "dimensions_of_bonding": 1, "is_polar": false, "nearest_neighbours_Å": {"Pa–F": 2.08, "Bi–F": 2.31, "Bi–Cl": 2.49}, "neighbours": {"Bi": "6 F (2 at 2.31, 2 at 2.73 and 2 at 2.91 Å) and 2 Cl at 2.49 Å", "Pa": "6 F (4 at 2.08 and 2 at 2.17 Å) [PaF₆ octahedron, angles 76 to 95°]", "Cl": "1 Bi at 2.49 Å", "F1": "1 Pa at 2.08 Å and 1 Bi at 2.73 Å", "F2": "1 Pa at 2.17 Å and 1 Bi at 2.31 Å", "F3": "1 Pa at 2.08 Å and 1 Bi at 2.91 Å"}, "lowest_mixture_of_other_formulas": [{"formula": "PaF5", "space_group": "I-42d", "share_of_atoms": 0.6, "formation_energy_eV_per_atom": -4.044, "structure_is_from": "our own calculations"}, {"formula": "BiCl3", "space_group": "Cmc2_1", "share_of_atoms": 0.267, "formation_energy_eV_per_atom": -1.23, "structure_is_from": "our own calculations"}, {"formula": "BiF3", "space_group": "Pnma", "share_of_atoms": 0.133, "formation_energy_eV_per_atom": -2.671, "structure_is_from": "the Materials Project"}], "energy_above_that_mixture_meV_per_atom": 61}, "structure": {"origin_choice": 2, "cell": {"a": 7.065, "b": 8.997, "c": 5.939}, "sites": [["Bi", "2a", 0.25, 0.25, 0.0924], ["Pa", "2b", 0.25, 0.75, 0.315], ["Cl", "4e", 0.25, 0.0509, 0.8005], ["F", "4e", 0.25, 0.5188, 0.3065], ["F", "4f", 0.5613, 0.25, 0.9737], ["F", "4f", 0.5347, 0.25, 0.4462]], "relaxed_in": "r²SCAN+rVV10", "before_relaxation": {"source": "a calculated one from the Alexandria database", "space_group": "Pmmn", "origin_choice": 2, "cell": {"a": 7.59, "b": 9.173, "c": 6.237}, "sites": [["Bi", "2a", 0.25, 0.25, 0.0557], ["Pa", "2b", 0.25, 0.75, 0.2852], ["Cl", "4e", 0.25, 0.0542, 0.7839], ["F", "4e", 0.25, 0.5209, 0.2782], ["F", "4f", 0.5539, 0.25, 0.9756], ["F", "4f", 0.5553, 0.25, 0.4826]]}}, "notes_on_the_results": {"notes": ["DFT reaches this structure both by itself and after a learned potential has taken the relaxation's first steps. No distortion of lower symmetry was looked for, except any that an order of spins or orbitals brings, so the crystal may be unstable against one.", "Through its 2 Cl and 6 F, Bi shares corners with 6 Pa. Through its 6 F, Pa shares corners with 6 Bi.", "The strongest bonds, judged by their lengths, form chains, and the shortest contact between those is Bi–F at 2.73 Å.", "The formation energy is relative to rhombohedral Bi, tetragonal Pa, Cl₂ molecules and F₂ molecules.", "No moments survive from a start with parallel spins.", "The band gap is direct, at Γ."]}, "run_times": {"relaxation_and_ground_state": ["The learned potential PET-MAD, first guess at the structure, which DFT may not use (20 atoms): 16 s on 4 vCPUs (AMD EPYC).", "r²SCAN+rVV10 single point, 3 runs (20 atoms, 24 k-points): from 25 s to 39 s (spin-polarised) on 4 vCPUs (Intel Xeon), summing to 95 s.", "r²SCAN+rVV10 relaxation, 4 runs (20 atoms): from 8 s (16 k-points, 8 steps) to 30 s (24 k-points, 8 steps) on 16 vCPUs, summing to 59 s.", "r²SCAN+rVV10 single point with band energies (20 atoms, 24 k-points, bands at 53 k-points): 16 s on 16 vCPUs (Intel Xeon).", "r²SCAN+rVV10 single point with band energies (20 atoms, 24 k-points, bands at 12 k-points): 29 s on 4 vCPUs (Intel Xeon).", "r²SCAN+rVV10+SOC single point with band energies (20 atoms, 24 k-points, bands at 11 k-points): 22 s on 16 vCPUs (Intel Xeon).", "Together these used 35 vCPU-minutes."]}}